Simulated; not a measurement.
{"formula": "NaGd2WO6", "space_group": "C2/m", "property": "magnetic ground state among collinear orders", "method": {"name": "r²SCAN+U (U = 3 eV on W)", "program": "dft", "known_error": "On oxides and halides with a U in our tests, it told rightly whether a magnet has a net moment or is an antiferromagnet in 158 of 184, missed measured ordered moments by 0.3 μB on average, and gave an order to 10 of 11 that really have none. Its competing phases and elements may have used any of our builds. Put on one zero, their energies agreed within 0.13 meV per atom in nine of ten, but about one magnetic run in fifty ended in another state."}, "notes": ["The moments are spins alone, and a site's is that within a sphere whose radius is about 0.4 of its atom's shortest bond. That holds only a third to three quarters of a 4d or 5d ion's spin.", "A label such as O1 counts that element's sites, in the structure's order.", "The values with spin–orbit coupling rest on a further run, with no atom moved and the spins started along c. All the others leave it out.", "The gap in r²SCAN+U may be too narrow, but a U on Mo or W can also open a gap in a crystal that is really a metal.", "The magnetic orders were compared without spin–orbit coupling, which is strong on W, and can change which is lowest."], "caution": "Some of these results are doubtful; see the notes after them.", "structure": {"cell": {"a": 9.978, "b": 5.676, "c": 5.605, "beta": 123.13}, "sites": [["Na", "2a", 0, 0, 0], ["Gd", "4i", 0.2484, 0, 0.7039], ["W", "2d", 0, 0.5, 0.5], ["O", "4i", 0.2936, 0, 0.1496], ["O", "8j", 0.084, 0.2595, 0.3501]], "relaxed_in": "r²SCAN+U (U = 3 eV on W)", "starting_structure": "a calculated one from the Alexandria database"}, "values": {"magnetic_order": "antiferromagnetic", "kind_of_order_is_decided_in_this_method": false, "net_moment_μB_per_formula_unit": 0.0, "site_moments_μB": {"Gd": [6.85, -6.85], "W": [0.42, -0.42], "O1": [0.03, -0.03], "O2": [0.04, -0.04]}, "with_spin_orbit": {"sizes_of_spin_moments_μB": {"Gd": 6.82, "W": 0.41}}, "without_it_on_the_same_k_points": {"sizes_of_spin_moments_μB": {"Gd": 6.85, "W": 0.42}}, "list_of_orders": [{"order": "the ground state's order (spins opposed in all of the W–W pairs at 5.62 Å, all at 5.66 Å, half of the Gd–Gd pairs at 3.66 Å and all of the Gd–W pairs at 3.30 Å)", "energy_meV_per_magnetic_atom": -3.5}, {"order": "spins opposed in none of the W–W pairs at 5.62 Å, all at 5.66 Å, half of the Gd–Gd pairs at 3.66 Å and all of the Gd–W pairs at 3.30 Å", "energy_meV_per_magnetic_atom": -3.2}, {"order": "spins opposed in all of the W–W pairs at 5.62 Å, none at 5.66 Å, none of the Gd–Gd pairs at 3.66 Å and all of the Gd–W pairs at 3.30 Å", "energy_meV_per_magnetic_atom": -3.0}, {"order": "Gd opposed to W (spins opposed in none of the W–W pairs at 5.62 Å, none at 5.66 Å, none of the Gd–Gd pairs at 3.66 Å and all of the Gd–W pairs at 3.30 Å)", "energy_meV_per_magnetic_atom": -2.9}, {"order": "parallel spins", "energy_meV_per_magnetic_atom": 0}]}, "ground_state": {"method": "r²SCAN+U", "program": "dft", "energy_above_hull_meV_per_atom": 113}, "notes_on_the_results": {"notes": ["By their coarse meshes of k-points, the list's energies can be several meV off.", "The lowest calculated mixture of competing phases rests on the fitted energy of W, with which that metal's compounds are usually off by 0.1 eV for each of its atoms, and seldom by over 0.3. Alloys and other metal-rich compounds of W are left out in r²SCAN+U, and one of them might lower the mixture.", "The magnetic order is undecided, since the lowest states are too close to rank with confidence. One of them has a net moment of 1.0 μB per formula unit, and the values are for another. W spins are opposed in all of the W–W pairs at 5.60 Å and in all at 5.68 Å. Gd spins are opposed in half of the Gd–Gd pairs at 3.65 Å and in all at 4.17 Å.", "This is the lowest state found from 13 collinear starts. The list's distances and energies, per Gd or W atom, are from rougher runs with fewer k-points, on the structure relaxed from parallel spins. With the two compared states relaxed and with the full k-points, this state lies 4.5 meV per Gd or W atom below parallel spins. The list leaves out further states, from −2.7 up.", "The electrons with a U may settle in several states, and this is the lowest that a search found in this cell."]}}